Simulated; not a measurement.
{"formula": "Sc3Sn2", "space_group": "P4/mbm", "property": "electric field gradients and quadrupole couplings", "method": {"name": "r²SCAN", "program": "dft", "known_error": "In our tests on 74 crystals, 83 quadrupole couplings of various elements lay typically 10% from the measured ones, and within 25% four times in five, though small ones can be far off."}, "notes": ["The gradients are for atoms at rest. Vzz is the tensor's principal value of largest size. A coupling is the size of eQVzz/h, for the isotope's tabulated quadrupole moment Q (Stone, IAEA, INDC(NDS)-0833, 2021). A site's number counts its element's sites in the structure's order.", "Spin–orbit coupling is left out, which can move the gradients at and beside Sn. In our tests it moved some heavy elements' by next to nothing, and Bi's in Bi₂Se₃ by over half."], "caution": "Some of these results are doubtful; see the notes after them.", "values": {"sites": {"Sc1": {"Vzz_1e21_V_per_m2": 2.17, "asymmetry": 0.0, "Vzz_axis": "along c", "isotope": "45Sc", "quadrupole_coupling_size_MHz": 11.5, "highest_NQR_line_MHz": 2.47}, "Sc2": {"Vzz_1e21_V_per_m2": -0.92, "asymmetry": 0.36, "Vzz_axis": "along c", "isotope": "45Sc", "quadrupole_coupling_size_MHz": 4.9, "highest_NQR_line_MHz": 1.04}, "Sn": {"Vzz_1e21_V_per_m2": 13.3, "asymmetry": 0.28}}}, "structure": {"cell": {"a": 7.583, "c": 4.146}, "sites": [["Sc", "2a", 0, 0, 0], ["Sc", "4h", 0.1675, 0.6675, 0.5], ["Sn", "4g", 0.3632, 0.8632, 0]], "relaxed_in": "r²SCAN", "starting_structure": "a calculated one from the Alexandria database"}, "ground_state": {"method": "r²SCAN", "program": "dft", "energy_above_hull_meV_per_atom": 111, "magnetic_order": "none"}, "notes_on_the_results": {"notes": ["At Sn, a coarser mesh of k-points may change the gradient by up to a quarter, or by 0.04 × 10²¹ V/m² where it is small."]}, "run_times": {"this_property": ["r²SCAN single point with electric field gradients, 2 runs (10 atoms): 5 s (784 k-points) and 10 s (1,664 k-points) on 16 vCPUs (AMD EPYC)."]}}